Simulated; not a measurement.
{"step": "MoOCl4* → MoOCl3* + Cl*", "covered_by": "Cl*, 10 in the cell, or 7.4 a nm²", "face": "Mo₃Si(110)", "about": "Part of a network of reactions for the thermal atomic layer deposition of Mo3Si on itself. The slab was cut from the crystal at rev-vdW-DF2's lattice (a = 4.891 Å), and is 6.7 Å thick, with its lowest 44% of atoms held and Si outermost. In rev-vdW-DF2 it had the lowest surface energy of 15 endings of 5 low-index faces that aren't polar, each in its smallest cell, at chemical potentials midway between those of the film's equilibria with its two neighbouring solids. In rev-vdW-DF2's tests of this slab with Cl, CO and an adatom, a finer k-mesh than the energies' moved an energy of adsorption by up to 0.008 eV (0.5%), a wider cell (where the site was the same) by 0.005 eV (0.3%), and more held layers by 0.05 eV (3.1%), where the percentages are of those energies' mean size.", "method": "Plane-wave PAW DFT in our DFT code. rev-vdW-DF2 made the structures and vibrations, from starts that learned potentials proposed, and r²SCAN+rVV10, optB88-vdW and RPBE are single points on those structures. optB88-vdW is close kin to rev-vdW-DF2, so their agreement shows little. RPBE has no dispersion, so it binds large fragments too weakly, to the slab and to each other. A star marks what is adsorbed. Energies are electronic, with no zero-point energy unless they say so. PET-MAD ran with D3 dispersion. The slab is Mo48Si24, with its lowest 32 atoms held, in a cell of 1.35 nm² by 25 Å, with a dipole correction. Its k-mesh is 2×2 shifted for structures and 3×3 shifted for energies, which are extrapolated from a Gaussian smearing of 0.2 eV. Each energy had a search for lower electronic states. rev-vdW-DF2's also tested for a magnet, and the other methods have spin only where it found one. In a bond or a structure the slab's atoms are marked (s) and the layer's (l), and z is from the slab's highest atom under the layer alone. Atoms count as bonded within 1.22 times the sum of their covalent radii plus 0.1 Å, and hollows of different stacking aren't told apart. Wavenumbers are with the slab held still, so by the reduced mass the stretch of a bond to one of its atoms is too low, by up to about half where that atom is much the lighter. The layer is held still too, so the stretch of a heavy atom's bond to one of its light atoms can be several times too low. The layer's copies are spectators, and whatever the equation names is added to them. Every structure has that same count, which stay whole on the slab but are arranged anew, and its energy is taken against the layer alone, as its own search arranged it, which needn't be the lowest way. What is added can squeeze the spectators into the rest of a small cell, which can cost more than on a wide face at this coverage. Only a metal atom that is added, bare or in a complex, may bond to spectators, and not if one of its ligands is their like. Any other bond to one counts as another species, and so as another step. Whether such a layer would form, or last at a process's temperature, isn't tested here. Each reactant and product is at its lowest found, in a cell of its own with the whole layer. But MoOCl4* was sought by landing the free molecule, so a lower form may lie behind a barrier. A path may pass through such a form, and the values still count from the given one.", "the_layer_alone_in_rev-vdW-DF2": {"copies_by_their_bonds": {"Cl to 1 Mo and 1 Si": 6, "Cl to 1 Mo": 2, "Cl to 1 Si": 2}}, "search": "The learned potential PET-MAD began 18 scans and 40 guesses with the bonds half made, tried tops in 64 further arrangements of the spectators, and refined the lowest. DFT tried 3 of its lowest paths, and a lower one may exist. Moves between sites, of the spectators too, are taken to be faster than the step.", "known_errors": ["Against 15 barriers of small molecules on Ru, Rh, Ir and NiAl, derived from measurements (three are those of functionals that match molecular beams, one of them RPBE), the mean absolute error was 0.41 eV (46% of the mean size) in rev-vdW-DF2, 0.50 (55%) in r²SCAN+rVV10, 0.35 (39%) in optB88-vdW and 0.16 (18%) in RPBE. On average rev-vdW-DF2 put the 7 from the gas 0.56 eV (77%) too low, the 5 splittings on the surface 0.29 eV (31%) too low and the 3 recombinations 0.28 eV (22%) too high. In rev-vdW-DF2, 29 differences between them of over 0.2 eV (0.87 on average) were 58% off, and 86% had the right sign. So rev-vdW-DF2 missed our pass mark (0.2 eV and 25%, with differences under 50% off and 85% right in sign). RPBE met it. Trends between faces are barely tested. No measured case had a halogen, a precursor or a large ligand, or was on Mo or a silicide.", "In all 26 whole reactions that were checked against tabulated enthalpies (of metal halides, carbonyls and RuO₄), all four methods put the way from the gaseous precursor to the film too far uphill, by a mean 1.6 to 1.9 eV a molecule (47% to 57% of the mean size). Their spread doesn't show this error, and how it's shared among the steps is unknown.", "That check is of clean faces. Among spectators only two values were checked, water's binding among O on Ru and CO's barrier to burning among O on Rh (with 0.44 of a layer, against the measured 0.5), and the mean absolute error was 0.18 eV (20% of the mean size) in rev-vdW-DF2, 0.33 (37%) in r²SCAN+rVV10, 0.18 (21%) in optB88-vdW and 0.27 (30%) in RPBE. These are too few for a pass.", "A lower arrangement may exist. A fragment that is no step's reactant has seldom had such a start.", "Of 161 random states and tops on covered faces, a search twice as long from another seed found one lower by over 0.1 eV for 29 (18%), by 1.12 eV at most, and only a higher one for 25. It found one for 1 of the 2 that had none.", "In 14 random cases with no spin in the narrower cells, VASP's r²SCAN+rVV10 gave the saddles' heights over their two ends within 0.008 eV of this program's on average (1.0% of their mean size), and 0.04 eV at worst."], "outcome": "On the lowest proposed path DFT couldn't converge this step's saddle, so the barrier is only an estimate, which may be too high or too low. The top is no stationary point: DFT relaxed it with its reacting coordinates held where PET-MAD's path was highest, and with springs on any other bond within the adsorbate that was about to part. ", "top_above_the_reactants_eV": {"clean": {"rev-vdW-DF2": 0.08, "r²SCAN+rVV10": 0.06, "optB88-vdW": 0.05, "RPBE": 0.01}}, "top_above_the_free_molecule_eV": {"clean": {"rev-vdW-DF2": -3.41, "r²SCAN+rVV10": -3.62, "optB88-vdW": -3.44, "RPBE": -1.62}}, "in_rev-vdW-DF2": {"apart": {"MoOCl4*": "Cl to 1 Mo; Cl to 1 Si"}, "at_the_top": {"bonds_to_the_slab_Å": {"Mo1–Si(s)": [2.47], "Mo1–Mo(s)": [2.54, 3.26], "Cl2–Mo(s)": [2.57], "Cl3–Si(s)": [2.18], "Cl4–Mo(s)": [2.43], "O6–Si(s)": [1.69], "O6–Mo(s)": [2.13]}, "own_bonds_Å": {"Mo1–Cl2": 2.37, "Mo1–Cl3": 2.94, "Mo1–Cl4": 2.44, "Mo1–Cl5": 2.35, "Mo1–O6": 2.09}, "bader_charge_e": -2.12, "bader_charges_e": {"Mo1": 1.29, "Cl2": -0.49, "Cl3": -0.65, "Cl4": -0.46, "Cl5": -0.49, "O6": -1.34}, "work_function_eV": {"the_layer_alone": 5.65, "with_it": 5.75}, "wavenumbers_cm-1": "57 69 77 120 131 151 161 181 188 210 259 263 284 327 339 346 458 592", "to_the_nearest_spectators_Å": ["Cl3–Cl(l) 2.96", "Cl2–Cl(l) 2.98", "Cl2–Cl(l) 3.12"]}}, "notes": ["MoOCl4* is bound differently on the clean face (Mo to 2 Mo and 1 Si; Cl to 1 Mo (×2); Cl to 1 Si; O to 1 Mo and 1 Si), so the two faces' values are of unlike states.", "In RPBE the reactant lies above the free molecule at this structure, so barriers and rates from that state mean little there."], "doubts": ["The barrier to getting through the layer from the gas has no estimate here, and may be what limits this step."], "run_times": ["a search for a fragment's layers with the learned potential PET-MAD (92 atoms): 3,029 s on 16 vCPUs (AMD EPYC).", "anneals by molecular dynamics, and relaxations with a learned potential, and not DFT (82 atoms): 42 s on one shared H100.", "relaxations with a learned potential, and not DFT (82 atoms): 2 s on one shared H100.", "rev-vdW-DF2 relaxation of a slab in our DFT code, 5 runs (82 atoms): 70 to 202 s each on 16 vCPUs (AMD EPYC).", "rev-vdW-DF2 single point on a slab in our DFT code, with a search for lower electronic states, 4 runs (82 to 88 atoms): 22 to 393 s each on 16 vCPUs (AMD EPYC).", "a search for a fragment's poses with the learned potential PET-MAD (78 atoms): 909 s on 16 vCPUs (AMD EPYC).", "a search for a step's saddles with the learned potential PET-MAD, 2 runs (78 to 88 atoms): 491 to 1,812 s each on 16 vCPUs (AMD EPYC).", "a search for a fragment's poses among spectators with the learned potential PET-MAD (88 atoms): 923 s on 16 vCPUs (AMD EPYC).", "rev-vdW-DF2 search for a saddle and its ends in our DFT code, with the learned potential PET-MAD choosing the steps (88 atoms): 2,721 s on 16 vCPUs (AMD EPYC).", "r²SCAN+rVV10 single point on a slab in our DFT code, with a search for lower electronic states, 2 runs (82 to 88 atoms): 167 to 185 s each on 16 vCPUs (AMD EPYC).", "optB88-vdW single point on a slab in our DFT code, with a search for lower electronic states, 2 runs (82 to 88 atoms): 49 to 56 s each on 16 vCPUs (AMD EPYC).", "RPBE single point on a slab in our DFT code, with a search for lower electronic states, 2 runs (82 to 88 atoms): 44 to 45 s each on 16 vCPUs (AMD EPYC).", "rev-vdW-DF2 force constants of an adsorbate by finite differences in our DFT code (88 atoms): 398 s on 16 vCPUs (AMD EPYC)."]}